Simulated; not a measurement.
{"formula": "IrAgZn2", "space_group": "Fm-3m", "property": "plasma frequency and Fermi velocity", "method": {"name": "r²SCAN", "program": "The DFT code and BoltzTraP2 26.3.1", "known_error": "In our tests on 28 metals, its plasma frequencies missed the measured ones by 13% in the median and were mostly too high, most of all in the magnets Fe and FeSn, at 1.7 and 2.6 times the measured."}, "notes": ["BoltzTraP2 interpolated the bands from 120 irreducible k-points. The sums over the Fermi surface are at 300 K, without spin–orbit coupling. The plasma frequency is Drude's, unscreened. All electrons are taken to have one mean free path λ, which isn't calculated. Correlations that make electrons heavier are left out."], "values": {"plasma_frequency_eV": 7.22, "rms_fermi_velocity_1e5_m_per_s": 9.47, "resistivity_times_mean_free_path_1e-16_ohm_m2": 9.35}, "structure": {"cell": {"a": 6.122}, "sites": [["Ir", "4a", 0, 0, 0], ["Ag", "4b", 0.5, 0.5, 0.5], ["Zn", "8c", 0.25, 0.25, 0.25]], "relaxed_in": "r²SCAN", "starting_structure": "a calculated one from the Alexandria database"}, "ground_state": {"method": "r²SCAN", "program": "dft", "energy_above_hull_meV_per_atom": 93, "magnetic_order": "none"}, "notes_on_the_results": {"notes": ["On their own k-mesh, these sums have 0.32 states per eV and atom at the Fermi level."]}, "run_times": {"this_property": ["r²SCAN single point with band energies, 3 runs (4 atoms, 9×9×9 k-mesh): from 5 s (bands at 56 k-points) to 20 s (bands at 320 k-points) on 4 vCPUs (Intel Xeon), summing to 31 s.", "BoltzTraP2, band interpolation and Boltzmann transport, 2 runs (4 atoms, 3 bands): 7 s (56 irreducible k-points) and 7 s (120 irreducible k-points) on 4 vCPUs (AMD EPYC).", "Together these used 3.0 vCPU-minutes."]}}